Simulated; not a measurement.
{"formula": "PrNi9Si2", "space_group": "I4_1/amd", "property": "plasma frequency and Fermi velocity", "method": {"name": "r²SCAN", "program": "Our DFT code and BoltzTraP2 26.3.1", "known_error": "In our tests on 28 metals, its plasma frequencies missed the measured ones by 13% in the median and were mostly too high, most of all in the magnets Fe and FeSn, at 1.7 and 2.6 times the measured."}, "notes": ["BoltzTraP2 interpolated the bands from 468 irreducible k-points. The sums over the Fermi surface are at 300 K, without spin–orbit coupling. The plasma frequency is Drude's, unscreened. All electrons are taken to have one mean free path λ, which isn't calculated. Correlations that make electrons heavier are left out.", "The remaining notes are on the crystal's structure and ground state.", "Pr is calculated as trivalent, with its 4f electrons held in the core, so their moment and levels are left out. Its PAW file is pslibrary's, regenerated with an added f projector that was set by agreement with VASP."], "values": {"plasma_frequency_eV": 2.75, "rms_fermi_velocity_1e5_m_per_s": 2.5, "resistivity_times_mean_free_path_1e-16_ohm_m2": 18.3, "lowest_plasma_frequency_eV": 2.21, "highest_plasma_frequency_eV": 3.59, "resistivity_times_mean_free_path_along_best_axis_1e-16_ohm_m2": 11.8, "resistivity_times_mean_free_path_along_worst_axis_1e-16_ohm_m2": 25.3}, "structure": {"origin_choice": 2, "cell": {"a": 9.744, "c": 6.175}, "sites": [["Pr", "4a", 0, 0.75, 0.125], ["Ni", "4b", 0, 0.25, 0.375], ["Ni", "32i", 0.1251, 0.0462, 0.1894], ["Si", "8d", 0, 0, 0.5]], "relaxed_in": "r²SCAN", "starting_structure": "a calculated one from the Materials Project"}, "ground_state": {"method": "r²SCAN", "program": "our DFT code", "energy_above_hull_meV_per_atom": 0, "magnetic_order_without_4f_moments": "none"}, "notes_on_the_results": {"notes": ["The plasma frequency is 2.21 eV in the ab plane and 3.59 along c, with a root mean square of 2.75. On their own k-mesh, these sums have 0.56 states per eV and atom at the Fermi level.", "The resistivity times λ is 25.3 × 10⁻¹⁶ Ω m² in the ab plane and 11.8 along c, with a harmonic mean of 18.3."]}, "run_times": {"this_property": ["Our DFT code, r²SCAN single point with band energies, 8 runs (24 atoms, 160 k-points): from 16 s (bands at 36 k-points) to 89 s (bands at 320 k-points) on 16 vCPUs (AMD EPYC), summing to 6.5 min.", "BoltzTraP2, band interpolation and Boltzmann transport, 4 runs (24 atoms, 16 bands): from 4 s (195 irreducible k-points) to 9 s (468 irreducible k-points) on 4 vCPUs (AMD EPYC), summing to 24 s.", "Together these used 1.8 vCPU-hours."]}}